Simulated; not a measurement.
{"formula": "InAlSb2", "space_group": "R3m", "property": "quasiparticle band gap", "method": {"name": "G₀W₀ from r²SCAN, without phonons or spin–orbit coupling, but for the values that name the coupling", "program": "dft", "known_error": "In our tests on 16 semiconductors with heavy atoms, none an oxide, G₀W₀ from r²SCAN missed the measured band gap by 0.2 eV on average without spin–orbit coupling, and by 0.13 with it."}, "notes": ["For the gap with spin–orbit coupling, each band edge is moved as the coupling moves it in r²SCAN.", "The DFT code gives the quasiparticle levels, and our own scripts extrapolate them in plane waves and k-points and interpolate them onto a denser mesh of k-points."], "values": {"band_gap_eV": 1.29, "gap_type": "direct", "valence_top_at": "Γ", "conduction_bottom_at": "Γ", "least_direct_gap_eV": 1.29, "numerical_error_eV": 0.07, "quasiparticle_weight_at_valence_top": 0.77, "quasiparticle_weight_at_conduction_bottom": 0.78, "gap_between_the_same_states_in_r²SCAN_eV": 0.95, "gap_between_the_same_states_with_bare_exchange_eV": 5.6, "band_gap_with_spin_orbit_eV": 1.06, "least_direct_gap_with_spin_orbit_eV": 1.06}, "structure": {"cell": {"a": 4.48, "c": 21.959}, "sites": [["In", "3a", 0, 0, 0], ["Al", "3a", 0, 0, 0.4989], ["Sb", "3a", 0, 0, 0.1285], ["Sb", "3a", 0, 0, 0.6199]], "relaxed_in": "r²SCAN+rVV10", "starting_structure": "a calculated one from the Alexandria database"}, "ground_state": {"method": "r²SCAN+rVV10", "program": "dft", "energy_above_hull_meV_per_atom": 15, "band_gap_eV": 0.93, "band_gap_with_spin_orbit_eV": 0.71, "magnetic_order": "none"}, "notes_on_the_results": {"notes": ["G₀W₀ starts from r²SCAN without rVV10, whose gap on this structure is 0.95 eV.", "On 108 k-points, with the screening and the empty bands cut off at 100 eV, G₀W₀'s gap is an unconverged 1.31 eV. Extrapolating the mesh, from 49 and 108 points, changes that by +0.05 eV. Extrapolating the basis, by runs with harder PAW files and cutoffs of up to 400 eV on a coarser mesh, and by a remainder that is fitted to higher cutoffs in small cells, changes it by −0.07 eV. The numerical error is about ±0.07 eV, mostly from the basis.", "The remaining notes are on the crystal's structure and ground state.", "The crystal lies 15 meV per atom above another structure of this formula, one from Alexandria in space group I-42d."]}, "run_times": {"this_property": ["G₀W₀@r²SCAN quasiparticle energies with their ground state, 5 runs (4 atoms): from 6 s (4 k-points, 312 bands, 100 eV screening cutoff) to 50 s (108 k-points, 312 bands, 100 eV screening cutoff) on 4 vCPUs (AMD EPYC), summing to 1.8 min.", "G₀W₀@r²SCAN quasiparticle energies with their ground state (4 atoms, 4 k-points, 2,348 bands, 400 eV screening cutoff): 25 s on 16 vCPUs (AMD EPYC).", "r²SCAN+rVV10 single point with band energies (4 atoms, 196 k-points, bands at 21 k-points): 10 s on 4 vCPUs (AMD EPYC).", "r²SCAN single point, 2 runs (4 atoms): 4 s (108 k-points) and 7 s (338 k-points) on 4 vCPUs (AMD EPYC).", "r²SCAN single point with band energies, 2 runs (4 atoms, 196 k-points): 6 s (bands at 3 k-points) and 10 s (bands at 98 k-points) on 4 vCPUs (AMD EPYC).", "r²SCAN+SOC single point with band energies (4 atoms, 108 k-points, with a search for the band edges over many further k-points): 6 s on 16 vCPUs (AMD EPYC).", "Together these used 18 vCPU-minutes."]}}